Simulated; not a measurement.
{"formula": "SrIn2CrF8", "space_group": "P-1", "property": "magnetic ordering temperature, exchange couplings and magnons", "method": {"name": "r²SCAN+U (U = 1 eV on Cr) fit to collinear orders' energies, with a classical Monte Carlo", "program": "The DFT code and UppASD 6.0.2", "known_error": "On oxides and fluorides with a U it was mostly too low, and came within a quarter of the measured ordering temperature for 7 of 9 in our first test but only 1 of 11 in a second, where it gave 0.1 to 2 times the measured one, and it was far too high for a ferromagnetic iodide."}, "notes": ["These values belong to the calculated collinear order, which may well not be the real one, and another order would have others.", "The couplings are from the energies of collinear orders, with the relaxed crystal held. 14 runs were made, in cells of up to 24 atoms. The k-meshes have 27 to 36 points.", "The model leaves out anisotropy, which can hold a collinear order against a small gain.", "The Curie–Weiss temperature is much rougher than an ordering temperature, and can have the wrong sign where couplings compete.", "A coupling's neighbours are the number of such pairs that an atom of its first site has, on average.", "With the same couplings, quantum spins S would have mean-field and Curie–Weiss temperatures (S + 1)/S times as large as these classical ones.", "With a U the couplings and magnons may still be too strong. Classical spins order too low, which can hide that in the temperature.", "The remaining notes are on the crystal's structure and ground state.", "In our tests on five chlorides and bromides, the gap in r²SCAN with a U was up to 1.5 eV too narrow. We have tested no fluoride, whose gap may be several eV too narrow.", "r²SCAN+U can choose the wrong magnetic order, or give one to a crystal that really has none."], "caution": "Some of these results are doubtful; see the notes after them.", "values": {"curie_temperature_K": null, "mean_field_temperature_K": null, "curie_weiss_temperature_K": -0.31, "model_keeps_the_order": false, "magnon_bandwidth_meV": null, "mean_spins_with_what_they_induce_μB": {"Cr": 4.0}, "chief_couplings": [{"pair": "Cr–Cr", "distance_Å": 5.15, "neighbours": 2, "J_meV": -0.01}, {"pair": "Cr–Cr", "distance_Å": 5.46, "neighbours": 2, "J_meV": 0.02}, {"pair": "Cr–Cr", "distance_Å": 6.45, "neighbours": 2, "J_meV": -0.02}, {"pair": "Cr–Cr", "distance_Å": 7.36, "neighbours": 2, "J_meV": -0.03}, {"pair": "Cr–Cr", "distance_Å": 8.03, "neighbours": 2, "J_meV": 0.0}, {"pair": "Cr–Cr", "distance_Å": 8.3, "neighbours": 2, "J_meV": 0.0}]}, "structure": {"cell": {"a": 5.146, "b": 5.455, "c": 6.455, "alpha": 92.06, "beta": 93.11, "gamma": 92.04}, "sites": [["Sr", "1a", 0, 0, 0], ["In", "2i", 0.4588, 0.5388, 0.7149], ["Cr", "1b", 0, 0, 0.5], ["F", "2i", 0.0931, 0.7363, 0.681], ["F", "2i", 0.1593, 0.23, 0.7161], ["F", "2i", 0.2976, 0.606, 0.0378], ["F", "2i", 0.3789, 0.1013, 0.2281]], "relaxed_in": "r²SCAN+U (U = 1 eV on Cr)", "starting_structure": "a calculated one from the Alexandria database"}, "ground_state": {"method": "r²SCAN+U", "program": "dft", "energy_above_hull_meV_per_atom": 79, "magnetic_order": "ferromagnetic", "kind_of_order_is_decided_in_this_method": false}, "notes_on_the_results": {"notes": ["They are fitted to E = −Σ J e·e over pairs of unit vectors, so a positive J favours parallel spins. There are 6 couplings, out to 8.3 Å, which take in those of longer bonds. The fit has no separate term for one bond within that reach, at 7.63 Å, so its coupling is either missing or taken in by others. The fit misses the energies by 0.00 meV per spin, where those energies span 0.13 meV per spin. One of the orders lies 0.12 meV per spin below the calculated order.", "All of one atom's couplings add up to: Cr −0.08 meV.", "Cooled in UppASD, the model ends in another collinear order, 0.12 meV per spin below this order. In that state the Cr–Cr pairs at 6.45 Å that are parallel in this order have a mean cosine of −1.00, and the Cr–Cr pairs at 7.36 Å that are parallel in this order have a mean cosine of −1.00.", "In a classical Monte Carlo (UppASD) the cooled state orders at 0.45 K, against 0.62 K in mean field. Since that state isn't the collinear order that was calculated, neither of its temperatures is given as a value.", "The remaining notes are on the crystal's structure and ground state.", "The magnetic order is undecided, since the lowest states are too close to rank with confidence."]}, "run_times": {"this_property": ["r²SCAN+U single point, 14 runs (24 atoms, spin-polarised): from 10 s (30 k-points) to 15 s (36 k-points) on 16 vCPUs (AMD EPYC), summing to 2.8 min.", "UppASD, classical Heisenberg Monte Carlo temperature scan with the model's ground state (1 spin and 6 couplings per cell, supercells of some thousands of spins): 23 s on 16 vCPUs (AMD EPYC).", "Together these used 51 vCPU-minutes."]}}